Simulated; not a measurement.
{"formula": "Ba2YInSe5", "space_group": "Cmc2_1", "property": "surface energy and band edges", "of": {"face": "(0 2 1)", "terminations": ["half a plane of Se, with Se at 0.69 Å beneath it as cut", "half a plane of Se, with Se at 0.25 Å beneath it as cut"]}, "method": {"name": "r²SCAN+rVV10 on a slab", "program": "dft"}, "notes": ["The cut leaves half of one plane on each side, and a face that ends in a whole plane can have very different values.", "The cut breaks 10.1 Ba–Se (3.31 to 3.84 Å), 2.9 In–Se (2.70 Å) and 2.9 Y–Se (3.06 Å) bonds per nm², for the two new faces together.", "The slab's two sides differ, so its energy and stress are their means, and any pair of numbers is in the order of the terminations.", "The slab is bare and stoichiometric. A learned potential (PET-OMat) chose its cut.", "The remaining notes are on the crystal's structure and ground state.", "The gap in r²SCAN+rVV10 is typically 20 to 30% too narrow, by our tests."], "caution": "Some of these results are doubtful; see the notes after them.", "structure": {"cell": {"a": 4.27, "b": 18.811, "c": 13.322}, "sites": [["Ba", "4a", 0, 0.1172, 0], ["Ba", "4a", 0, 0.1325, 0.3679], ["Y", "4a", 0, 0.2107, 0.6639], ["In", "4a", 0, 0.4482, 0.2449], ["Se", "4a", 0, 0.05, 0.6314], ["Se", "4a", 0, 0.291, 0.0238], ["Se", "4a", 0, 0.3129, 0.3127], ["Se", "4a", 0, 0.3568, 0.6813], ["Se", "4a", 0, 0.4948, 0.9163]], "relaxed_in": "r²SCAN+rVV10", "starting_structure": "a measured one from the Crystallography Open Database", "slab": {"atoms": 54, "thickness_A": 23.1, "surface_cell": {"a": 4.27, "b": 16.45, "gamma": 82.5}}}, "values": {"mean_surface_energy_J_per_m2": null, "ionisation_energy_eV": null, "electron_affinity_eV": null}, "ground_state": {"method": "r²SCAN+rVV10", "program": "dft", "energy_above_hull_meV_per_atom": 0, "magnetic_order": "none"}, "notes_on_the_results": {"notes": ["As cut, the slab has an electric field inside, from a polar cut or from charge that passes between its sides, and it wasn't relaxed. Another termination of this face needn't have one. Such a field tilts a slab's levels, and makes its energy depend on its thickness. So its figures are unreliable, and none is given as a value."], "on_the_method": {"known_error": "None applies, since it gives no value."}}, "run_times": {"this_property": ["The learned potential PET-OMat, first guess at the structure, which DFT may not use (18 atoms): 11 s on 4 vCPUs (AMD EPYC).", "The learned potential PET-OMat, screening and relaxations of candidate slabs, 4 runs (at most 128 atoms): from 49 s (1 face) to 4.5 min (14 faces) on 16 vCPUs, summing to 8.3 min.", "r²SCAN+rVV10 relaxation in a fixed cell (36 atoms, 8 k-points, cell with vacuum, 8 steps): 2.4 min on 4 vCPUs (AMD EPYC).", "r²SCAN+rVV10 relaxation in a fixed cell, 5 runs (cell with vacuum): from 77 s (90 atoms, 2 k-points, 6 steps) to 5.6 min (144 atoms, 2 k-points, 7 steps) on 16 vCPUs, summing to 15 min.", "r²SCAN+rVV10 single point, 6 runs: from 46 s (18 atoms, 30 k-points) to 84 s (36 atoms, 10 k-points, cell with vacuum) on 4 vCPUs (Intel Xeon), summing to 6.3 min.", "r²SCAN+rVV10 single point, 13 runs: from 19 s (90 atoms, 1 k-point, cell with vacuum) to 4.5 min (90 atoms, 4 k-points, cell with vacuum) on 16 vCPUs, summing to 25 min.", "r²SCAN+rVV10 single point with band energies, 3 runs (cell with vacuum): from 96 s (54 atoms, 10 k-points, bands at 21 k-points) to 23 min (144 atoms, 4 k-points, bands at 9 k-points) on 16 vCPUs, summing to 31 min.", "r²SCAN+rVV10 single point with band energies, 2 runs (18 atoms, 20 k-points, bands at 1 k-point): 28 to 30 s each on 4 vCPUs (Intel Xeon).", "HSE06 single point (18 atoms, 20 k-points): 30 s on 32 vCPUs (Intel Xeon).", "HSE06 single point, 3 runs (cell with vacuum): from 2.5 min to 4.0 min (both of those: 90 atoms, 1 k-point) on 16 vCPUs, summing to 9.6 min.", "Together these used 25 vCPU-hours.", "These runs were for 5 cuts of its faces together."]}}